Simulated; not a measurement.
{"material": "amorphous In₇₂Ge₂₈ oxide", "family": "amorphous oxide semiconductors", "design": {"base": "In", "second": "Ge", "second_percent": 28, "third": null, "third_percent": 0, "fourth": null, "fourth_percent": 0}, "nominal_atomic_percent": {"Ge": 10.61, "In": 27.27, "O": 62.12}, "method": "One cell of this glass, which learned potentials quenched from the melt and DFT then relaxed. One cell's values scatter about the glass's. Springs kept the hot anions from pairing. So fast a quench leaves more disorder than a real glass has, and the composition may really crystallise or unmix. VASP then calculated the cells in r²SCAN+rVV10 at one k-point, without spin. A cell counts as relaxed if no force is over 0.15 eV/Å. A learned potential proposes how the ions follow a strain or a field, and directions in which it slides are pinned. That can leave one cell's modulus a fifth too high. The moduli are Voigt's averages, an upper bound. Neighbours are counted within 1.32 times the cation's usual distance to its three nearest anions, and their means are over the cations. The mean bond length averages each kind of bond's median. The formation energy is from the elements' crystals and molecules, whose runs had their own cutoff and k-meshes, with no correction. The electrons' responses are plain r²SCAN's. ε∞ is from our DFT code, by perturbation theory on a 3×3×3 mesh, with the cells as VASP had relaxed them. The ions' part of κ is VASP's, with Born charges from a finite field at one k-point. The spectrum is VASP's, of independent electrons on a 3×3×3 mesh, with the empty bands raised by HSE06's shift. Tauc's line is fitted where α is 30,000 to 200,000 per cm, and no gap is given where it ends well below the cells' lowest transitions. The index is at 633 nm, from our DFT code's ε∞, with that spectrum's dispersion.", "check_against_measurements": {"summary": "Against measurements on dense films and bulk glasses of oxides and oxynitrides, this method's mean error, and its root-mean-square error in a change, were: density 1% low and 5% (45 cases); Young's modulus 18% low and 21% (29 cases); index 1% high and 3% (34 cases); dielectric constant κ 3% low and 37% (76 cases); Tauc gap 13% low and 23% (31 cases, and 1 with no value). Over amorphous materials of all sorts, they were 1% high and 2% for 50 bond lengths, and 1% high and 13% for 53 coordination numbers. No formation energy or thermal conductivity was compared. Those cases had ε∞ from VASP's finite field at one k-point, so the index and κ with our DFT code's ε∞ haven't been compared with measurements.", "properties": {"density": {"bar": "met", "least_change_taken_as_resolved": "12%"}, "Young's modulus": {"bar": "missed, with an error in a change of 21% (23% among films), against a bar of 11% and 64% for predicting no change", "least_change_taken_as_resolved": "26%"}, "refractive index": {"bar": "missed, with an error in a change of 4.1% among films, against a bar of 3.5% and 19% for predicting no change", "least_change_taken_as_resolved": "7%"}, "dielectric constant κ": {"bar": "missed, with an error in a change of 37% (45% among films), against a bar of 15% and 90% for predicting no change", "least_change_taken_as_resolved": "57%"}, "mean bond length": {"bar": "missed, with an error in a change of 2.7% among films, against a bar of 2% and 22% for predicting no change", "least_change_taken_as_resolved": "4%"}, "mean coordination number": {"bar": "missed, with an error in a change of 13% (15% among films), against a bar of 10% and 69% for predicting no change", "least_change_taken_as_resolved": "17%"}}}, "atoms_in_the_cell": {"Ge": 11, "In": 28, "O": 64}, "density_g_per_cm3": 6.253, "youngs_modulus_gpa": 106.944, "mean_coordination": 5.333, "mean_bond_length_angstrom": 2.072, "formation_energy_ev_per_atom": -1.793, "static_dielectric_constant": 14.67, "refractive_index": 2.072, "bulk_modulus_gpa": 111.143, "shear_modulus_gpa": 39.915, "electronic_dielectric_constant": 4.092, "hse06_gap_between_levels_at_gamma_ev": 2.558, "failures": [], "structure_from_the_learned_potential": {"cubic_cell_side_angstrom": 11.036, "positions_angstrom": {"Ge": [[8.545, 2.636, 5.088], [6.681, 1.761, 10.707], [5.747, 5.363, 2.379], [2.687, 7.886, 4.267], [4.936, 8.143, 9.824], [2.501, 9.509, 8.317], [8.22, 3.507, 2.18], [10.722, 10.467, 1.945], [8.041, 7.289, 9.652], [9.621, 1.441, 10.624], [2.457, 0.997, 2.89]], "In": [[3.991, 2.74, 7.921], [7.914, 9.656, 0.72], [6.093, 8.158, 4.063], [5.628, 2.735, 4.941], [0.113, 8.135, 10.402], [2.866, 4.221, 4.396], [0.211, 2.62, 6.941], [1.086, 5.955, 7.029], [1.12, 6.271, 1.717], [4.366, 10.753, 5.53], [7.103, 1.207, 7.564], [0.735, 3.096, 1.566], [7.28, 8.574, 7.003], [1.556, 1.106, 9.767], [3.695, 3.278, 0.703], [5.906, 4.793, 9.816], [9.885, 10.116, 8.032], [8.257, 10.268, 4.405], [8.881, 6.96, 1.945], [10.622, 4.699, 4.394], [10.181, 7.89, 4.754], [5.492, 0.287, 2.067], [10.039, 4.765, 9.809], [8.138, 5.109, 6.965], [2.844, 9.182, 0.897], [2.62, 5.711, 9.821], [0.877, 10.576, 5.412], [4.66, 5.935, 6.601]], "O": [[9.269, 8.693, 9.713], [7.885, 2.815, 0.611], [10.65, 0.389, 9.644], [7.569, 7.611, 0.384], [3.013, 2.662, 2.807], [0.585, 5.896, 9.07], [3.969, 8.524, 8.379], [0.717, 1.007, 2.459], [9.461, 0.519, 1.117], [1.264, 4.151, 5.863], [2.143, 1.923, 0.468], [10.977, 0.51, 6.924], [8.242, 7.983, 3.803], [10.56, 6.577, 3.155], [1.934, 2.33, 8.159], [10.454, 6.221, 5.944], [8.222, 1.528, 9.606], [6.957, 9.992, 2.674], [5.315, 1.978, 0.863], [2.971, 6.005, 7.759], [9.913, 3.76, 2.377], [9.754, 3.882, 7.879], [3.87, 3.915, 9.647], [5.066, 1.257, 6.845], [5.126, 1.002, 4.009], [6.534, 8.14, 9.062], [3.084, 6.324, 4.979], [0.824, 8.881, 8.431], [7.229, 3.003, 6.367], [2.659, 10.319, 6.79], [2.003, 4.689, 0.589], [2.733, 10.479, 9.753], [10.309, 2.583, 5.006], [0.873, 9.874, 0.762], [3.44, 10.838, 2.065], [4.055, 8.949, 4.432], [4.617, 6.467, 10.113], [9.308, 9.212, 6.108], [9.699, 8.984, 1.503], [6.154, 5.051, 7.797], [7.554, 5.167, 2.301], [10.597, 2.916, 10.746], [7.79, 10.385, 8.038], [6.386, 9.768, 5.484], [4.164, 3.811, 6.065], [1.236, 8.493, 5.109], [2.438, 0.605, 4.597], [5.361, 7.01, 2.551], [5.988, 2.439, 9.21], [2.303, 7.806, 2.565], [4.771, 9.081, 0.217], [1.985, 7.458, 10.986], [1.268, 4.586, 3.098], [6.238, 7.034, 5.871], [5.049, 4.379, 3.662], [8.015, 5.474, 9.971], [8.226, 0.927, 5.561], [7.583, 2.513, 3.498], [8.579, 4.514, 4.977], [10.358, 6.313, 0.412], [5.31, 4.637, 0.86], [8.494, 6.996, 7.884], [6.64, 0.053, 0.128], [10.417, 10.188, 3.736]]}}, "structure_relaxed_by_dft": {"cubic_cell_side_angstrom": 11.019, "positions_angstrom": {"Ge": [[8.533, 2.636, 5.082], [6.661, 1.757, 10.679], [5.74, 5.361, 2.367], [2.687, 7.876, 4.254], [4.942, 8.127, 9.816], [2.495, 9.472, 8.316], [8.207, 3.494, 2.167], [10.704, 10.476, 1.953], [8.035, 7.261, 9.646], [9.59, 1.441, 10.608], [2.46, 0.995, 2.89]], "In": [[3.97, 2.727, 7.903], [7.902, 9.633, 0.703], [6.095, 8.151, 4.049], [5.612, 2.73, 4.92], [0.08, 8.223, 10.47], [2.858, 4.212, 4.394], [0.204, 2.626, 6.943], [1.084, 5.974, 7.004], [1.122, 6.262, 1.701], [4.359, 10.731, 5.532], [7.086, 1.206, 7.544], [0.738, 3.094, 1.565], [7.272, 8.551, 6.997], [1.549, 1.081, 9.771], [3.69, 3.278, 0.692], [5.893, 4.777, 9.789], [9.852, 10.099, 8.026], [8.244, 10.263, 4.406], [8.875, 6.938, 1.939], [10.605, 4.697, 4.38], [10.166, 7.881, 4.738], [5.489, 0.281, 2.062], [10.021, 4.752, 9.79], [8.126, 5.103, 6.947], [2.851, 9.172, 0.877], [2.602, 5.71, 9.792], [0.867, 10.558, 5.43], [4.656, 5.936, 6.592]], "O": [[9.225, 8.708, 9.709], [7.888, 2.805, 0.59], [10.623, 0.358, 9.656], [7.551, 7.586, 0.394], [3.023, 2.661, 2.814], [0.607, 5.786, 9.022], [4.001, 8.536, 8.359], [0.708, 1.018, 2.474], [9.427, 0.532, 1.136], [1.264, 4.151, 5.867], [2.15, 1.906, 0.483], [10.94, 0.518, 6.931], [8.233, 7.956, 3.781], [10.56, 6.572, 3.142], [1.93, 2.275, 8.14], [10.421, 6.213, 5.93], [8.201, 1.529, 9.567], [6.968, 9.98, 2.663], [5.31, 1.979, 0.869], [2.967, 6.077, 7.734], [9.901, 3.763, 2.364], [9.7, 3.844, 7.871], [3.843, 3.916, 9.615], [5.048, 1.246, 6.837], [5.118, 0.987, 4.002], [6.531, 8.104, 9.044], [3.092, 6.309, 4.951], [0.813, 8.853, 8.446], [7.204, 3.004, 6.351], [2.645, 10.283, 6.784], [2.003, 4.683, 0.584], [2.737, 10.436, 9.767], [10.302, 2.581, 4.996], [0.891, 9.915, 0.765], [3.439, 10.805, 2.071], [4.061, 8.932, 4.431], [4.599, 6.452, 10.103], [9.295, 9.197, 6.105], [9.716, 8.966, 1.468], [6.15, 5.064, 7.779], [7.548, 5.159, 2.285], [10.594, 2.901, 10.723], [7.758, 10.365, 8.027], [6.383, 9.756, 5.478], [4.153, 3.808, 6.06], [1.235, 8.47, 5.11], [2.431, 0.586, 4.598], [5.345, 7.01, 2.539], [5.953, 2.445, 9.192], [2.289, 7.813, 2.55], [4.796, 9.061, 0.24], [1.964, 7.466, 10.952], [1.271, 4.583, 3.091], [6.242, 7.017, 5.85], [5.048, 4.377, 3.654], [7.994, 5.445, 9.965], [8.224, 0.928, 5.564], [7.572, 2.489, 3.482], [8.555, 4.514, 4.95], [10.338, 6.319, 0.389], [5.308, 4.625, 0.849], [8.505, 6.977, 7.883], [6.625, 0.044, 0.11], [10.395, 10.168, 3.736]]}}, "run_times": ["r²SCAN response to a field in our DFT code, 4 runs (103 atoms): 28 to 37 s each on one H100."]}